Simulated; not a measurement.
{"what": "The passage of one Rh atom through monolayer 1H-MoS₂ with two neighbouring empty S columns.", "series": ["Metals through monolayer 1H-MoS₂ with two neighbouring empty S columns (the metal changes)", "Rh through openings in monolayer 1H-MoS₂ (the opening changes)"], "method": "Plane-wave PAW DFT in our DFT code, with a smooth cutoff about 450 eV, Gaussian smearing of 0.01 eV, a dipole correction and a search for lower electronic states at each minimum and top. Structures, and every value that names no other method, are from r²SCAN+rVV10 on Γ alone, at its own lattice constant. The values of HSE06+rVV10, rev-vdW-DF2, RPBE are single points at those structures, and not their own minima or saddles. HSE06's rVV10 has our DFT code's own fitted damping. RPBE has no dispersion. Each value under energies includes the change that r²SCAN+rVV10 gave on a Γ-centred 3×3 k-mesh. The periodic cell is neutral, with one guest, and the sheet free-standing, with no substrate, metal film or field. Energies are static, with no zero-point or thermal terms, and with collinear spin and no spin–orbit coupling.", "search": "The learned potential PET-MAD-S 1.6 proposed the structures: it dropped the atom on up to ten spots of each face (or of one, where they're alike) and put it at 16 random places in the sheet, all within 3.0 Å of the defect's middle, and relaxed 14 ways through, of which 1 had its minima relaxed in DFT. The minima and tops given here were then relaxed in r²SCAN+rVV10, with every atom free and the cell fixed, the tops by a climbing elastic band. The atom was also dropped into the widest channel in r²SCAN+rVV10 itself. The path is the lowest over all those hops, which may be joined through copies by symmetry. Hops that looked far lower than the highest weren't climbed. No path was tried on which the atom stays behind in place of one of the sheet's, so a lower route may exist.", "lab_check": "The barriers are unchecked, as we found no measured one for a metal's passage through a known opening. Against related measurements, mostly on supported sheets or bulk crystals, r²SCAN+rVV10 missed two of our marks. Taking a top under the free atom's energy plus 0.3 eV as passable, it gave 4 of 5 reported outcomes (3 of them inferred with DFT's help), but not the only one that was blocked, Au at bilayer silica. For K on graphene it gave a binding 46% (0.46 eV) stronger, and a height just over 7% lower, than those on graphite, against marks of 25% and 7%. It met our marks on 6 bond lengths in graphene's holes (1.2% off on average; 4 are EXAFS fits of N-doped carbon powders) and on adatoms' sites and magnetism (5 of 6 right, but not Co's site).", "known_errors": "The search can miss a lower path or minimum. A second one, with other random starts and twice the effort, moved 5 of 58 random cases' barriers by over 0.1 eV: one down by 0.4 eV (53%), and four up by 8 to 14%. Another learned potential led DFT to a barrier over 0.1 eV lower in 2 of 27 (by 4 to 5%), and to such a deeper minimum in 1 of 28 (by 7% of its binding). Cells about twice as large moved 10 barriers by 0.05 eV on average (1.5% of their mean, but 45% of the smallest), and their binding energies by up to 7%, though the cases that depend most on the k-mesh weren't among them. In 4 cases VASP, on the same structures, differed by up to 0.02 eV in the barrier (at most 8%) and up to 0.13 eV in the binding energy (29% of that one).", "definitions": "A minimum counts if the guest has pulled none of the sheet's atoms from its place and lies within 3.8 Å of the defect's axis, or else only where no other was found. A landing is the lowest such one that an atom dropped from that side relaxed into, which can lie within the sheet, or at which the proposed paths stopped at over 2.1 Å from the middle on that side, if the way from there has the same top. A barrier is the path's top over that landing, so it leaves out the energy to get away again afterwards. The binding energy is the free atom's and the empty sheet's, less that of the deepest minimum that counts, which needn't lie on the path. A height is over the sheet's middle plane, as that lies about the atom. The solid metal is fcc Rh.", "empty_sheet": {"cell": "Mo27S50", "unstrained_lattice_constant_A": 3.172, "faces_are_alike": true, "widest_straight_channel_radius_to_the_nuclei_A": 1.66, "cell_moment_muB": {"r²SCAN+rVV10": 0.0, "HSE06+rVV10": 0.0, "rev-vdW-DF2": 0.0, "RPBE": 0.0}, "highest_filled_and_lowest_empty_level_from_the_upper_vacuum_eV": {"r²SCAN+rVV10": [-6.01, -5.29], "HSE06+rVV10": [-6.29, -5.13]}, "about": "This is the lowest form that was found from starts near the plain cut. One whose atoms have hopped to other sites could be lower.", "largest_move_as_the_opening_relaxed_A": 0.32}, "free_atom_moment_muB": {"r²SCAN+rVV10": 3.0, "HSE06+rVV10": 3.0, "rev-vdW-DF2": 3.0, "RPBE": 3.0}, "outcome": "In r²SCAN+rVV10 the opening holds the atom 1.9 eV more tightly than the perfect sheet does, so getting away costs more than passing.", "energies": {"barrier_from_above_eV": {"r²SCAN+rVV10": 1.5, "HSE06+rVV10": 1.44, "rev-vdW-DF2": 1.48, "RPBE": 1.88}, "binding_energy_eV": {"r²SCAN+rVV10": 4.88, "HSE06+rVV10": 4.64, "rev-vdW-DF2": 5.17, "RPBE": 4.11}, "top_over_the_free_atom_eV": {"r²SCAN+rVV10": -3.37, "HSE06+rVV10": -3.2, "rev-vdW-DF2": -3.7, "RPBE": -2.23}, "deepest_minimum_over_the_solid_metal_eV": {"r²SCAN+rVV10": 0.91}, "top_over_the_solid_metal_eV": {"r²SCAN+rVV10": 2.41}, "deepest_minimum_over_an_adatom_on_the_perfect_sheet_eV": {"r²SCAN+rVV10": -1.89, "HSE06+rVV10": -2.0, "rev-vdW-DF2": -1.88, "RPBE": -1.76}, "top_over_an_adatom_on_the_perfect_sheet_eV": {"r²SCAN+rVV10": -0.39, "HSE06+rVV10": -0.56, "rev-vdW-DF2": -0.41, "RPBE": 0.12}}, "agreement": {"barrier_from_above": "The 4 functionals span 0.44 eV (29% of r²SCAN+rVV10's value), and agree on the sign.", "binding_energy": "The 4 functionals span 1.06 eV (22% of r²SCAN+rVV10's value), and agree on the sign.", "top_over_the_free_atom": "The 4 functionals span 1.47 eV (44% of r²SCAN+rVV10's value), and agree on the sign."}, "rates": {"about": "log₁₀ of the passages a second of an atom at the upper landing, by Arrhenius's law with an assumed, and not calculated, attempt frequency of 10¹³ per second. It leaves out getting away on the far side, and the atom's leaving by easier ways.", "at_100_C": {"r²SCAN+rVV10": -7.3, "HSE06+rVV10": -6.4, "rev-vdW-DF2": -7.0, "RPBE": -12.4, "spread_in_decades": 5.9}, "at_400_C": {"r²SCAN+rVV10": 1.8, "HSE06+rVV10": 2.2, "rev-vdW-DF2": 1.9, "RPBE": -1.1, "spread_in_decades": 3.3}}, "landing_from_above": {"height_A": 1.88, "nearest_neighbours_A": {"Mo": [2.47, 2.62, 2.68], "S": [2.56]}, "guest_hirshfeld_moment_muB": 0.71, "guest_bader_charge_e": -0.09, "largest_move_of_a_sheet_atom_A": 0.17, "cell_moment_muB": {"r²SCAN+rVV10": 1.0, "HSE06+rVV10": 1.0, "rev-vdW-DF2": 1.0, "RPBE": 1.0}, "highest_filled_and_lowest_empty_level_from_the_upper_vacuum_eV": {"r²SCAN+rVV10": [-5.65, -5.11], "HSE06+rVV10": [-6.01, -4.89]}}, "top_of_the_path": {"height_A": -0.14, "nearest_neighbours_A": {"Mo": [2.3, 2.3, 2.3]}, "guest_hirshfeld_moment_muB": 0.05, "guest_bader_charge_e": -0.58, "sheet_bonds_opened": ["Mo–Mo from 2.82 to 3.97 Å", "Mo–Mo from 2.81 to 3.41 Å", "Mo–Mo from 2.81 to 3.32 Å"], "largest_move_of_a_sheet_atom_A": 1.01, "cell_moment_muB": {"r²SCAN+rVV10": 1.0, "HSE06+rVV10": 1.0, "rev-vdW-DF2": 1.0, "RPBE": 1.0}, "highest_filled_and_lowest_empty_level_from_the_upper_vacuum_eV": {"r²SCAN+rVV10": [-5.88, -5.59], "HSE06+rVV10": [-6.18, -5.44]}, "energy_of_bending_the_sheet_alone_eV": 2.72}, "path": {"about": "From above to below, in r²SCAN+rVV10, without the finer mesh. Energies count from the landing from above, and the images' include the smearing's entropy.", "steps": [{"minimum_eV": 0.0, "height_A": 1.88, "nearest_neighbours_A": {"Mo": [2.47, 2.62, 2.68], "S": [2.56]}}, {"hop": "climbed", "top_eV": 1.46, "images_height_A": [1.88, 1.48, 0.75, -0.14, -0.76, -1.36, -1.88], "images_eV": [0.0, 0.55, 0.63, 1.46, 0.69, 0.58, 0.0], "images_cell_moment_muB": [1.0, 1.0, 1.0, 1.0, 1.0, 1.0, 1.0]}, {"minimum_eV": 0.0, "height_A": -1.88, "nearest_neighbours_A": {"Mo": [2.47, 2.62, 2.68], "S": [2.56]}}], "crosses_this_far_from_the_axis_A": 1.3}, "structures": {"about": "Cartesian positions in Å, from r²SCAN+rVV10, of the guest and of 24 of the sheet's atoms about its way.", "cell": [[14.276, 8.242, 0.0], [-14.276, 8.242, 0.0], [0.0, 0.0, 17.0]], "empty": ["Mo 3.91 -3.18 0.00", "Mo 2.15 -0.56 0.00", "S 3.81 -1.35 1.55", "S 3.81 -1.35 -1.55", "S -3.83 1.38 1.56", "S -3.83 1.38 -1.55", "Mo -0.66 -0.38 0.00", "Mo -2.22 2.19 0.00", "S -2.34 4.01 -1.55", "Mo 0.59 2.14 0.00", "S 2.14 1.23 1.56", "S 2.14 1.23 -1.56", "S 0.73 3.98 1.55", "S 0.73 3.98 -1.55", "Mo 3.86 2.23 0.00", "Mo -2.27 -3.11 0.00", "S -0.71 -4.01 1.56", "S -0.72 -4.01 -1.55", "Mo 0.79 -3.02 0.00", "S 2.30 -4.04 1.55", "S 2.30 -4.03 -1.55", "Mo -3.82 -0.41 0.00", "S -2.11 -1.22 1.58", "S -2.11 -1.22 -1.58"], "landing_from_above": ["Rh 0.51 -1.19 1.88", "Mo 3.91 -3.19 0.01", "Mo 2.19 -0.51 -0.01", "S 3.81 -1.35 1.55", "S 3.83 -1.37 -1.54", "S -3.81 1.39 1.55", "S -3.84 1.38 -1.56", "Mo -0.70 -0.23 -0.06", "Mo -2.22 2.22 -0.03", "S -2.34 4.03 -1.57", "Mo 0.59 2.20 -0.01", "S 2.13 1.25 1.56", "S 2.15 1.28 -1.57", "S 0.73 4.01 1.55", "S 0.74 4.01 -1.56", "Mo 3.87 2.24 0.00", "Mo -2.28 -3.14 0.00", "S -0.74 -4.06 1.56", "S -0.74 -4.05 -1.56", "Mo 0.77 -3.11 0.01", "S 2.31 -4.06 1.56", "S 2.33 -4.05 -1.55", "Mo -3.82 -0.41 0.00", "S -2.04 -1.24 1.58", "S -2.14 -1.25 -1.57"], "top_of_the_path": ["Rh 0.39 -1.19 -0.18", "Mo 3.96 -3.22 0.02", "Mo 2.55 -0.45 0.02", "S 4.00 -1.39 1.61", "S 4.00 -1.38 -1.57", "S -4.05 1.39 1.58", "S -4.08 1.43 -1.61", "Mo -1.33 0.33 -0.22", "Mo -2.56 2.31 -0.01", "S -2.40 4.10 -1.58", "Mo 0.76 2.12 0.04", "S 2.37 1.33 1.59", "S 2.36 1.33 -1.55", "S 0.74 3.95 1.56", "S 0.74 3.93 -1.52", "Mo 4.00 2.27 0.03", "Mo -2.24 -3.07 -0.06", "S -0.76 -4.08 1.55", "S -0.73 -4.12 -1.59", "Mo 0.90 -3.43 0.00", "S 2.42 -4.18 1.62", "S 2.43 -4.19 -1.60", "Mo -4.07 -0.41 -0.05", "S -2.26 -1.07 1.44", "S -2.41 -1.16 -1.70"]}, "run_times": ["relaxation with r²SCAN+rVV10 in our DFT code (3 atoms): 6 s on 8 vCPUs (AMD EPYC).", "starting structures, relaxed by the learned potential PET-MAD-S 1.6 (77 atoms): 58 s on 4 vCPUs (AMD EPYC).", "r²SCAN+rVV10 relaxations in our DFT code, with searches for lower electronic states, 22 runs (77 to 78 atoms): 103 to 491 s each on 16 vCPUs (AMD EPYC).", "a search for resting places and paths, by the learned potential PET-MAD-S 1.6 (78 atoms): 1,762 s on 8 vCPUs (AMD EPYC).", "r²SCAN+rVV10 climbing elastic band in our DFT code, with a search for lower electronic states at its top (78 atoms): 1,875 s on 16 vCPUs (AMD EPYC).", "single points in our DFT code, with searches for lower electronic states, by r²SCAN+rVV10, rev-vdW-DF2, RPBE, 4 runs (1 to 78 atoms): 60 to 714 s each on 16 vCPUs (AMD EPYC).", "HSE06+rVV10 single point in our DFT code, started from r²SCAN+rVV10's, with searches for lower electronic states, 4 runs (1 to 78 atoms): 14 to 68 s each on one H200.", "single points in our DFT code, with searches for lower electronic states, by r²SCAN+rVV10 (77 atoms): 485 s on 16 vCPUs (AMD EPYC).", "r²SCAN+rVV10 relaxation of the solid metal in our DFT code (1 atoms): 10 s on 8 vCPUs (AMD EPYC)."]}